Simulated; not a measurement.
{"formula": "BaPd8As4", "space_group": "I4/m", "property": "orbital make-up of the electronic states", "method": {"name": "r²SCAN, with Löwdin's projections of the states", "program": "our DFT code", "known_error": "In our tests on 61 crystals, our DFT code and VASP agreed within 0.05 eV on a centre and 1 point on a share nine times in ten, but another choice of orbitals often changes a share by 10 to 60% of itself, and typically moves a centre by 0.1 eV, or by 0.3 for an early metal's d and 0.7 for a metal's p."}, "notes": ["Our DFT code projects the states on free atoms' orbitals, made orthogonal by Löwdin's method, and our own script averages over energy, so counts and shares are approximate.", "A shell's centre is the mean energy of the middle 80% of its filled states, over all its element's atoms, and its marks are the means around their 10% and 90% points. Its count includes its share of the bonds, so a formally empty shell has one too.", "Energies are from the Fermi level, and states are counted down to −12 eV, or −17 for Ba 5p, As 4s and As 4p. A shell may have gaps between its marks, so its centre is a mean and needn't be a level. Weight in a distant band can pull a mark far out, and the centre too.", "Densities of states are of both spins, and are converged to about 5%, except beside narrow peaks and in dips. Those at the Fermi level are averaged over about 0.1 eV, so beside a steep edge they take in its tail.", "The rest of the states lies in shells that aren't named, such as most elements' outer s, or in no orbital, as between the atoms. Most metals' empty p shells aren't projected on, so their neighbours' counts and shares take in part of that weight.", "The empty d shell of Ba is projected on for the shares, and not for the counts.", "The d shell of Ba is wide enough to take in part of the neighbours' states, so its weight at the Fermi level can be too high.", "These states are calculated without spin–orbit coupling, which would split Ba 5p."], "structure": {"cell": {"a": 10.899, "c": 4.091}, "sites": [["Ba", "2a", 0, 0, 0], ["Pd", "8h", 0.0183, 0.3645, 0], ["Pd", "8h", 0.2405, 0.6592, 0], ["As", "8h", 0.2347, 0.4308, 0]], "relaxed_in": "r²SCAN", "starting_structure": "a calculated one, made by putting other elements into a structure from the Materials Project or the Crystallography Open Database and relaxing it with the learned potential PET-OMat"}, "values": {"filled_shells": {"Ba 5p": {"electrons_per_atom": 6.0, "centre_eV": -14.34, "lower_mark_eV": -14.6, "upper_mark_eV": -13.9}, "Pd 4d": {"electrons_per_atom": 9.2, "centre_eV": -3.32, "lower_mark_eV": -5.5, "upper_mark_eV": -1.6}, "As 4s": {"electrons_per_atom": 1.6, "centre_eV": -11.94, "lower_mark_eV": -12.7, "upper_mark_eV": -5.3}, "As 4p": {"electrons_per_atom": 3.6, "centre_eV": -4.35, "lower_mark_eV": -6.3, "upper_mark_eV": -0.8}}, "states_at_the_fermi_level_per_eV_per_atom": 0.41, "mean_states_per_eV_per_atom_in_ranges_from_the_fermi_level": {"−1.5 to 0 eV": 0.52, "−0.3 to 0 eV": 0.39, "0 to 0.3 eV": 0.47, "0 to 1.5 eV": 0.46}, "shares_at_the_fermi_level_percent": {"Pd 4d": 46, "As 4p": 36, "Ba 5d": 6, "As 4s": 3, "the rest": 9}, "states_at_the_fermi_level_per_eV_per_atom_of_its_element": {"Ba 5d": 0.31, "Pd 4d": 0.31, "As 4s": 0.038, "As 4p": 0.48}}, "ground_state": {"method": "r²SCAN", "program": "our DFT code", "energy_above_hull_meV_per_atom": 14, "magnetic_order": "none"}, "notes_on_the_results": {"notes": ["Within 1.5 eV of the Fermi level the density of states, per eV and atom and averaged over about 0.1 eV, is highest (0.67) at −1.45 eV. Within 1.5 eV of the Fermi level it is lowest (0.27) at the upper end of that range."]}, "run_times": {"this_property": ["Our DFT code, r²SCAN single point with density of states, 2 runs (13 atoms, 9×9×9 k-mesh, 17×17×17 k-mesh for the density of states): 68 s to 1.7 min each on 16 vCPUs (AMD EPYC).", "Of these, the runs added for the analysis of the shells (methods run: r²SCAN) used 18 vCPU-minutes.", "Of these, the runs added for the analysis of the Fermi level (methods run: r²SCAN) used 27 vCPU-minutes.", "A calculation may also rest on runs that weren't added for it."]}}